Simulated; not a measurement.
{"step": "Si–O + H₂ → Si–H + H–O", "site": "one of the stack's own Si–O bonds", "place": "0.1 Å into the amorphous SiO₂ from interface 1, the Si face, (0001), of 4H-SiC under SiO₂", "stack": "SiO₂ on the polar faces of 4H-SiC", "series": ["the reactions of one bond (at Si177–O222, one of the stack's own Si–O bonds) in a stack of SiO₂ on the polar faces of 4H-SiC, by the reagent", "the step X–Y + H₂ → X–H + H–Y (X and Y are the bond's own atoms), at the bonds of one interface in a stack of SiO₂ on the polar faces of 4H-SiC, at interface 1, the Si face, (0001), of 4H-SiC under SiO₂"], "model": "The clean cell has 282 atoms and is 11.1 × 11.1 Å in the plane. It repeats 15 Å of 4H-SiC and 11 Å of amorphous SiO₂, with no vacuum. In the plane the 4H-SiC has r²SCAN's lattice constant (a = 3.078 Å). The film is one small, fully bonded network of about 2.2 g/cm³, which stands in for the glass. Interface 1 has 11 Si–O bonds to the film, with one C adatom on three Si. Interface 2 has eight C–Si and three C–O bonds to the film. The cell is one of 48 networks that were annealed by switching bonds under a model of springs, with eight H atoms on chosen sorts of site. The learned potential PET-MAD relaxed the lowest, and r²SCAN chose among eight for a low energy, a clean gap, a small field in the channel and a usual density. The cell was aged until 47 anneals and pushes with PET-MAD proposed nothing that r²SCAN put 0.01 eV lower. r²SCAN then relaxed its atoms and its period. A real interface has many local structures, and this is only one.", "method": "Plane-wave PAW DFT in our DFT code, with waves that fade out about a cutoff of 510 eV and end at 561, the one k-point (¼, ¼, ¼) and 0.01 eV of Gaussian smearing. A model of springs sketched routes for this step, with its possible partners and the sides from which they meet. A learned potential followed those, and proposed 2 routes. The meta-GGA r²SCAN took a single point at each one's top, and relaxed the ends of each, with all atoms free in a fixed lattice. It ran a climbing-image nudged elastic band of five inner images on 2 of them, and the one with about the lowest top is given, with a preference for the named bonds and for low ends. The screened hybrid HSE06 then relaxed that route's ends and band again. The values in the double range-separated hybrid HISS are single points on HSE06's structures. The values in r²SCAN+rVV10 and the GGA RPBE are single points on r²SCAN's structures. The periodic images of each stage's fitted dipole are removed by this study's own model of layered dielectrics. Every functional's start, top and end were solved with a search for lower electronic states. This is one step at one site of one model, and another mechanism can be lower. The energies have no vibrations, tunnelling or temperature.", "known_errors": "Against 10 measured activation energies of H₂'s reaction with dangling bonds and of the H's loss, with zero-point terms, HSE06 was 0.35 eV off on average (16% of their size). That missed our marks, but beat predicting no change between like cases. The others' mean misses were: HISS 0.36 eV (17%), r²SCAN 0.39 eV (18%). At the Si and Ge of a channel, its barriers counted from H₂ in the gas were on average 0.33 eV too low (21%), and its energies to free an H atom 0.48 eV too high (18%). Some of the measured barriers count from H₂ dissolved in the oxide, which could move that first error by 0.1 eV (6%) either way. Those are all in Si, SiGe, SiC or SiO₂, and no other material's, passivant's or step's energy was checked. In 162 cases drawn at random, a wider search from another seed found a top over 0.1 eV lower in r²SCAN for 11, by up to 1.05 eV (65% of its barrier). In 124 cases, VASP's r²SCAN barrier on the same structures differed by 0.01 eV on average (0.9%).", "notes": ["In r²SCAN another route's start, with the reactants placed otherwise, lies 0.77 eV under this one's, so the barrier from there is that much higher."], "conventions": "The reaction energy is the end's less the start's. Each is this route's own local minimum, with the reactants or the products side by side, and their lowest form can lie well under it. Atoms keep their numbers in the clean stack, but for added ones and the site's own H, which follow those, and z runs across the layers. Each near atom is given in one periodic image, so a bond may cross the cell's edge. An IAO charge is an atom's charge in our DFT code's intrinsic atomic orbitals.", "bonds_in_HSE06": {"broken": ["Si177–O222", "H283–H284"], "formed": ["Si177–H283", "O222–H284"]}, "barrier_eV": {"HSE06": 1.25, "HISS": 1.42, "r²SCAN": 1.26, "r²SCAN+rVV10": 1.25, "RPBE": 1.11}, "reverse_barrier_eV": {"HSE06": 0.78, "HISS": 0.89, "r²SCAN": 0.78, "r²SCAN+rVV10": 0.78, "RPBE": 0.75}, "reaction_energy_eV": {"HSE06": 0.47, "HISS": 0.52, "r²SCAN": 0.48, "r²SCAN+rVV10": 0.48, "RPBE": 0.36}, "eV over the neutral site alone and H₂ in the gas": {"start": {"HSE06": 1.28, "HISS": 1.23, "r²SCAN": 1.25, "r²SCAN+rVV10": 1.15, "RPBE": 1.66}, "top": {"HSE06": 2.53, "HISS": 2.64, "r²SCAN": 2.52, "r²SCAN+rVV10": 2.4, "RPBE": 2.77}, "end": {"HSE06": 1.75, "HISS": 1.75, "r²SCAN": 1.74, "r²SCAN+rVV10": 1.62, "RPBE": 2.02}}, "agreement_of_the_functionals": {"spread_of_the_barrier": "0.31 eV, or 25% of HSE06's barrier", "all_give_the_reaction_energy_one_sign": true}, "paths": {"HSE06": {"distance_along_it_angstrom": [0.0, 0.74, 1.54, 2.17, 2.9, 3.6, 4.19], "uncorrected_energy_eV": [0.0, 0.16, 1.25, 0.97, 0.73, 0.52, 0.47], "lengths_angstrom": {"Si177–O222": [1.67, 1.69, 1.88, 2.14, 2.59, 2.85, 2.9], "Si177–H283": [2.7, 2.31, 1.74, 1.54, 1.48, 1.47, 1.46], "O222–H284": [1.99, 1.76, 1.11, 0.97, 0.96, 0.96, 0.95], "H283–H284": [0.73, 0.74, 1.1, 1.58, 1.52, 1.58, 1.89]}}, "r²SCAN": {"distance_along_it_angstrom": [0.0, 0.52, 0.99, 1.68, 2.52, 3.22, 4.1], "uncorrected_energy_eV": [0.0, 0.07, 0.32, 1.27, 0.89, 0.62, 0.48], "lengths_angstrom": {"Si177–O222": [1.68, 1.69, 1.72, 1.92, 2.41, 2.76, 2.91], "Si177–H283": [2.75, 2.53, 2.17, 1.71, 1.51, 1.47, 1.46], "O222–H284": [1.96, 1.82, 1.69, 1.12, 0.97, 0.96, 0.96], "H283–H284": [0.73, 0.73, 0.74, 1.09, 1.52, 1.51, 1.88]}}}, "hydrogen's_vibrations_in_r²SCAN": {"moving_atoms_with_all_others_held": ["H283", "H284"], "harmonic_modes_per_cm": {"start": [307, 594, 603, 702, 894, 4506], "top": ["878i", 812, 1185, 1199, 1731, 1945], "end": [427, 802, 840, 959, 2300, 3735], "H₂ in the gas": [4437]}, "zero_point_energy_to_add_eV": {"barrier": {"H": -0.045, "D": -0.032}, "top_over_H₂_in_the_gas": {"H": 0.15, "D": 0.11}, "reverse_barrier": {"H": -0.136, "D": -0.096}, "reaction_energy": {"H": 0.09, "D": 0.064}}}, "rates": {"about": "Estimates as (kT/h) exp(−barrier/kT), with any zero-point term above, and with no entropy or tunnelling. They are for atoms that already lie as at that end, so the supply of a reactant isn't in them. A barrier under 0.15 eV has none, nor has a path with no top between its ends, or an end that is held or that lies over a dip. The isotope ratio is from the harmonic partition functions of the modes above. An error of 0.1 eV is a factor of 18 at 125 °C, and of 6 at 400 °C.", "forward at 125 °C": {"log10_per_second": {"HSE06": -2.3, "HISS": -4.5, "r²SCAN": -2.5, "r²SCAN+rVV10": -2.3, "RPBE": -0.6}, "spread_in_decades": 3.9, "rate_over_that_with_D_for_every_moving_H": 2.3}, "forward at 400 °C": {"log10_per_second": {"HSE06": 4.1, "HISS": 2.9, "r²SCAN": 4.1, "r²SCAN+rVV10": 4.1, "RPBE": 5.2}, "spread_in_decades": 2.3, "rate_over_that_with_D_for_every_moving_H": 2.1}, "reverse at 125 °C": {"log10_per_second": {"HSE06": 4.8, "HISS": 3.4, "r²SCAN": 4.8, "r²SCAN+rVV10": 4.8, "RPBE": 5.1}, "spread_in_decades": 1.7, "rate_over_that_with_D_for_every_moving_H": 4.0}, "reverse at 400 °C": {"log10_per_second": {"HSE06": 8.3, "HISS": 7.5, "r²SCAN": 8.3, "r²SCAN+rVV10": 8.3, "RPBE": 8.6}, "spread_in_decades": 1.1, "rate_over_that_with_D_for_every_moving_H": 2.5}}, "electrons_in_HSE06": {"gap of 4H-SiC, eV": 3.13, "start": {"iao_charges": {"H283": -0.01, "H284": 0.04, "Si177": 1.25, "O222": -0.91}}, "top": {"iao_charges": {"H283": -0.27, "H284": 0.33, "Si177": 1.14, "O222": -0.81}}, "end": {"iao_charges": {"H283": -0.13, "H284": 0.4, "Si177": 0.91, "O222": -0.83}}}, "ends_in_HSE06": {"start": [{"atom": "H283", "bonds_angstrom": {"H284": 0.735}}, {"atom": "H284", "bonds_angstrom": {"H283": 0.735}}, {"atom": "Si177", "bonds_angstrom": {"O222": 1.672, "C163": 1.884, "C164": 1.903, "C161": 1.906}, "bond_angles_degrees": [99.7, 107.2, 107.2, 109.8, 112.7, 120.3]}, {"atom": "O222", "bonds_angstrom": {"Si194": 1.642, "Si177": 1.672}, "bond_angles_degrees": [122.2]}], "end": [{"atom": "H283", "bonds_angstrom": {"Si177": 1.461}}, {"atom": "H284", "bonds_angstrom": {"O222": 0.955}}, {"atom": "Si177", "bonds_angstrom": {"H283": 1.461, "C161": 1.87, "C164": 1.888, "C163": 1.926}, "bond_angles_degrees": [99.8, 101.1, 110.2, 111.2, 112.6, 121.3]}, {"atom": "O222", "bonds_angstrom": {"H284": 0.955, "Si194": 1.633}, "bond_angles_degrees": [126.7]}]}, "near_atoms_in_HSE06_angstrom": {"start": {"H284": [-0.98, 0.19, -0.05], "H283": [-1.19, 0.87, -0.21], "O222": [0.84, -0.58, -0.25], "Si177": [0.41, -0.53, -1.86], "O250": [-0.24, 1.46, 2.0], "Si194": [2.3, -0.06, 0.29], "O235": [-1.79, -0.76, 1.92], "O253": [-0.59, 2.74, -0.25], "Si218": [-0.73, 0.1, 2.76], "C164": [0.74, 1.24, -2.48], "O234": [2.48, 1.46, -0.27], "C161": [-1.35, -1.0, -2.41], "O241": [-3.18, -0.21, -0.2], "Si169": [-0.52, 2.51, -1.86], "Si215": [-0.48, 2.92, 1.33], "O257": [-1.5, -2.89, -0.27], "Si174": [-2.74, 0.15, -1.78], "O245": [0.49, -0.9, 3.12], "O229": [2.55, -0.09, 1.86], "C163": [1.64, -1.78, -2.56], "Si180": [2.46, 1.73, -1.9], "Si220": [-3.29, -0.81, 1.3], "O277": [3.37, -1.1, -0.37], "Si173": [-1.72, -2.75, -1.9], "C162": [-2.25, 1.93, -2.4], "Si207": [2.1, -1.0, 3.11], "Si179": [3.34, -1.24, -2.0], "O224": [-0.03, -3.78, 1.84], "O247": [2.66, -2.51, 2.93]}, "top, those over 0.1 Å from the start": {"H284": [0.0, 0.0, 0.0], "H283": [-0.77, 0.37, -0.69], "O222": [0.92, -0.63, -0.06], "Si177": [0.27, -0.46, -1.82], "Si194": [2.43, -0.04, 0.36], "C161": [-1.4, -1.03, -2.49], "O241": [-3.03, -0.14, -0.19], "O229": [2.69, -0.06, 1.93]}, "end, those over 0.1 Å from the start": {"H284": [0.5, -1.31, 0.9], "H283": [-0.07, -0.22, -0.54], "O222": [1.38, -1.41, 0.55], "Si177": [0.23, -0.48, -1.95], "Si194": [2.55, -0.27, 0.5], "O235": [-1.61, -0.8, 1.92], "O253": [-0.62, 2.55, -0.26], "Si218": [-0.61, 0.12, 2.81], "O234": [2.29, 1.16, -0.26], "C161": [-1.45, -1.01, -2.54], "O241": [-2.92, -0.11, -0.2], "O245": [0.68, -0.8, 3.16], "O229": [2.96, -0.03, 2.04], "C163": [1.59, -1.74, -2.46], "Si180": [2.39, 1.64, -1.86], "Si220": [-3.11, -0.77, 1.28], "O277": [3.62, -1.11, -0.36], "Si207": [2.29, -0.99, 3.17], "O247": [2.76, -2.52, 2.96]}}, "other_routes_in_r²SCAN": ["Its top lies 0.09 eV over the given one's."], "run_times": ["r²SCAN relaxation in our DFT code (282 atoms): 48 s on 16 vCPUs (AMD EPYC).", "r²SCAN single point with a search for lower states in our DFT code, 4 runs (282 to 284 atoms): 83 to 100 s each on 16 vCPUs (AMD EPYC).", "sketches of the reaction's routes from a model of springs: 3 s on 2 vCPUs (AMD EPYC).", "searches for saddles and their ends with a learned potential, and not DFT (284 atoms): 16 s on one shared H100.", "r²SCAN single point in our DFT code, 2 runs (284 atoms): 28 to 33 s each on 16 vCPUs (AMD EPYC).", "r²SCAN relaxation of a reaction's end in our DFT code, 4 runs (284 atoms): 51 to 177 s each on 16 vCPUs (AMD EPYC).", "r²SCAN elastic band in our DFT code, 2 runs (284 atoms): 580 to 838 s each on 16 vCPUs (AMD EPYC).", "HSE06 relaxation in our DFT code (282 atoms): 221 s on 16 vCPUs (AMD EPYC).", "HSE06 single point with a search for lower states in our DFT code, 4 runs (282 to 284 atoms): 29 to 37 s each on one H200.", "HSE06 relaxation of a reaction's end in our DFT code, 2 runs (284 atoms): 192 to 261 s each on 16 vCPUs (AMD EPYC).", "HSE06 elastic band in our DFT code (284 atoms): 1,484 s on 32 vCPUs (AMD EPYC).", "HISS single point with a search for lower states in our DFT code, 4 runs (282 to 284 atoms): 45 to 53 s each on one H200.", "RPBE single point with a search for lower states in our DFT code, 4 runs (282 to 284 atoms): 61 to 92 s each on 16 vCPUs (AMD EPYC).", "r²SCAN+rVV10 single point with a search for lower states in our DFT code, 4 runs (282 to 284 atoms): 75 to 80 s each on 16 vCPUs (AMD EPYC).", "r²SCAN displacements of hydrogen in our DFT code, 3 runs (284 atoms): 185 to 210 s each on 16 vCPUs (AMD EPYC)."]}